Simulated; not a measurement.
{"formula": "Mg2NF", "space_group": "I4_1/amd", "property": "elastic stiffness", "method": {"name": "r²SCAN, from the stresses under strains of about 1% with the atoms relaxed, at 0 K", "program": "dft", "known_error": "In our tests of r²SCAN on semiconductors and insulators without moments, the bulk modulus was typically 6% from the measured one (167 crystals), and the shear modulus 4%, mostly too high (57)."}, "notes": ["The constants are the independent ones, in Voigt's notation, with x along a and y in the plane of a and b.", "The first three moduli are a polycrystal's, as Hill's means of Reuss's and Voigt's bounds, and they give the sound speeds and the Debye temperature. The hydrostatic bulk modulus is a single crystal's, in the limit of zero pressure. The minimum conductivity is Cahill's estimate of what vibrations alone would carry in the same solid fully disordered, at high temperature, and isn't the crystal's.", "An elastically stable crystal can still have unstable vibrations.", "The remaining notes are on the crystal's structure and ground state.", "The gap in r²SCAN is typically 20 to 30% too narrow, by our tests."], "structure": {"origin_choice": 2, "cell": {"a": 4.173, "c": 10.052}, "sites": [["Mg", "8e", 0, 0.25, 0.0874], ["N", "4a", 0, 0.75, 0.125], ["F", "4b", 0, 0.25, 0.375]], "relaxed_in": "r²SCAN", "starting_structure": "a calculated one from the Materials Project"}, "values": {"bulk_modulus_GPa": 113, "shear_modulus_GPa": 78.7, "young_modulus_GPa": 192, "poisson_ratio": 0.22, "elastically_stable": true, "elastic_constants_GPa": {"C11": 225, "C12": 121, "C13": 62.2, "C33": 136, "C44": 88.3, "C66": 129}, "density_g_per_cm3": 3.1, "hydrostatic_bulk_modulus_GPa": 106, "bulk_modulus_bounds_GPa": [106, 120], "shear_modulus_bounds_GPa": [73.5, 83.8], "universal_anisotropy_index": 0.82, "bulk_over_shear_modulus": 1.44, "young_moduli_along_x_y_z_GPa": [152, 152, 114], "linear_compressibilities_along_x_y_z_per_TPa": [1.87, 1.87, 5.64], "longitudinal_sound_speed_km_per_s": 8.39, "transverse_sound_speed_km_per_s": 5.04, "mean_sound_speed_km_per_s": 5.58, "debye_temperature_K": 748, "minimum_lattice_thermal_conductivity_W_per_m_K": 2.1}, "measured": ["Measured: density 3.07 g/cm³ (tetragonal, X-ray density, powder X-ray diffraction)."], "ground_state": {"method": "r²SCAN", "program": "dft", "energy_above_hull_meV_per_atom": 4, "magnetic_order": "none"}, "run_times": {"this_property": ["r²SCAN relaxation in a fixed cell for the elastic constants, 5 runs (8 atoms, 200 k-points): from 5 s (2 steps) to 31 s (6 steps) on 4 vCPUs (AMD EPYC), summing to 95 s."]}}